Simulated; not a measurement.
{"material": "amorphous Ta₀.₇Zr₀.₃O₂.₃₅ on GaN", "family": "amorphous insulators on GaN and silicon carbide", "design": {"channel": "GaN", "host": "Ta", "guest": "Zr", "share": 0.3, "nitrogen": 0}, "what": "one cell of amorphous Ta₀.₇Zr₀.₃O₂.₃₅", "formula": "Ta20Zr9O68", "method": "Quenched from the melt with the learned potential PET-MAD, which also gave the vibrations, and relaxed with its cell in r²SCAN (our DFT code). The gap with vibrations is from one snapshot, so its difference from the gap at rest is noisy. A gap is at Γ. It passes over one filled level for every 20 anions, and up to as many empty ones that are spread over fewer than ten atoms. The optical permittivity is from r²SCAN in VASP.", "check_against_measurements": {"summary": "Barriers for holes were compared with 18 photoemission values from three groups, mostly of simple oxides on GaN. A change of insulator within one group's values was 0.63 eV off, against 1.03 eV for predicting no change, but among the metal oxides alone it was hardly better than predicting no change. Barriers for electrons failed the same check (1.6 eV off, no better than no change), and oxynitrides, the interface's own dipole and the other properties are unchecked.", "properties": {"barrier for holes": {"bar": "missed, with an error in a change of 0.63 eV, where 0.5 was allowed and predicting no change gives 1.03", "least_change_taken_as_resolved": "0.65 eV"}}, "failed": {"barrier for electrons": "an error in a change of 1.63 eV, against a bar of 0.50 and 1.60 for predicting no change"}}, "known_limit": "Against 12 measured cases on GaN and SiC, ten of this method's conduction edges were within about 0.8 eV, as often high as low. MgO's was about 3 eV too low, and that of an oxide of Al and Ti 1.5 eV too high. So a change in the barrier for electrons between insulators was no better than predicting none.", "caveats": ["By our own rule, a cell is partly crystallised if its cations' strongest Bragg peak is over half a perfect crystal's. Glassy ones have 0.15 to 0.4 of it, and some lie between.", "The hybrid's gaps of these glasses can miss those of real films by about 2 eV either way. Silica's is 9.9 eV against a measured 8.9 (Afanas'ev and Stesmans, 2000), and MgO's barriers on GaN are 2.3 eV for holes and 0.1 for electrons, against a measured 1.2 and 2.8 (Supardan and colleagues, 2019)."], "quench_ps": 13.8, "partly_crystallised": false, "density_g_cm3": 6.52, "optical_permittivity_zz": 4.112, "gap_ev": {"r2scan": 3.886, "hse06": 4.963, "dielectric_dependent_pbe0": 5.668, "dielectric_dependent_pbe0_with_vibrations": 5.611}, "cations": {"Ta": {"anions_around": 5.8, "median_bond_angstrom": 1.974}, "Zr": {"anions_around": 6.444, "median_bond_angstrom": 2.136}}, "largest_force_left_ev_angstrom": 0.023, "structure_from_learned_potential": {"lattice_angstrom": [[11.259, 0.0, 0.0], [0.0, 11.259, 0.0], [0.0, 0.0, 11.259]], "sites_fractional": [["O", 0.6843, 0.8409, 0.693], ["Zr", 0.2923, 0.4976, 0.9697], ["O", 0.3127, 0.0381, 0.2444], ["O", 0.1111, 0.3754, 0.6054], ["Ta", 0.5177, 0.3992, 0.808], ["O", 0.3846, 0.7827, 0.372], ["O", 0.4887, 0.3045, 0.4228], ["Zr", 0.4, 0.6576, 0.2144], ["O", 0.0663, 0.5407, 0.2402], ["O", 0.0445, 0.3298, 0.321], ["Ta", 0.4282, 0.7589, 0.8656], ["O", 0.3228, 0.559, 0.5636], ["O", 0.8567, 0.0489, 0.1701], ["O", 0.1998, 0.9425, 0.4483], ["O", 0.4732, 0.5604, 0.3678], ["Ta", 0.4637, 0.2259, 0.5931], ["Ta", 0.5743, 0.4625, 0.4607], ["Ta", 0.1617, 0.4078, 0.2195], ["O", 0.759, 0.619, 0.0473], ["Ta", 0.6547, 0.7673, 0.0522], ["O", 0.9369, 0.9683, 0.38], ["O", 0.4307, 0.1259, 0.9659], ["O", 0.3009, 0.5025, 0.172], ["Ta", 0.4068, 0.1941, 0.3027], ["O", 0.3659, 0.1072, 0.6844], ["O", 0.6846, 0.1816, 0.0464], ["O", 0.9252, 0.3056, 0.7737], ["O", 0.148, 0.3813, 0.0575], ["O", 0.8133, 0.6655, 0.5931], ["O", 0.0999, 0.8819, 0.2265], ["O", 0.6141, 0.3781, 0.9548], ["O", 0.8105, 0.8257, 0.9887], ["Ta", 0.8046, 0.921, 0.2645], ["O", 0.8765, 0.7757, 0.2356], ["O", 0.8087, 0.649, 0.8156], ["O", 0.9457, 0.4961, 0.4711], ["O", 0.3632, 0.8384, 0.1615], ["O", 0.4045, 0.3592, 0.9592], ["O", 0.9494, 0.5261, 0.9225], ["O", 0.0171, 0.8162, 0.6013], ["Ta", 0.4012, 0.9861, 0.0839], ["Ta", 0.6752, 0.6792, 0.7099], ["Ta", 0.2419, 0.4686, 0.6762], ["O", 0.5203, 0.2422, 0.7678], ["O", 0.7037, 0.9329, 0.3994], ["O", 0.489, 0.3136, 0.1906], ["O", 0.2714, 0.2813, 0.2814], ["O", 0.8445, 0.0022, 0.6018], ["Ta", 0.2494, 0.8826, 0.2987], ["Zr", 0.7636, 0.4942, 0.9285], ["O", 0.1355, 0.1986, 0.7981], ["O", 0.0187, 0.7943, 0.8444], ["O", 0.1006, 0.607, 0.6553], ["O", 0.0749, 0.1063, 0.5738], ["O", 0.4907, 0.8927, 0.5535], ["O", 0.3845, 0.9065, 0.8081], ["O", 0.9897, 0.1993, 0.0279], ["Zr", 0.6623, 0.967, 0.5654], ["Ta", 0.0346, 0.245, 0.6635], ["O", 0.217, 0.7059, 0.2631], ["O", 0.542, 0.3908, 0.6145], ["O", 0.8288, 0.2812, 0.2544], ["Ta", 0.8947, 0.3533, 0.3993], ["O", 0.6509, 0.5025, 0.7759], ["O", 0.389, 0.1175, 0.4601], ["O", 0.4888, 0.7034, 0.7141], ["O", 0.0131, 0.7095, 0.4048], ["Ta", 0.8425, 0.2051, 0.1072], ["O", 0.5995, 0.609, 0.5525], ["O", 0.3254, 0.3288, 0.6402], ["O", 0.2581, 0.992, 0.9994], ["O", 0.8437, 0.3567, 0.0117], ["O", 0.6023, 0.7105, 0.8918], ["O", 0.0314, 0.6956, 0.0673], ["Zr", 0.4293, 0.7013, 0.5268], ["O", 0.6714, 0.8955, 0.1635], ["Ta", 0.9202, 0.7097, 0.9409], ["O", 0.9051, 0.2566, 0.5277], ["Zr", 0.3276, 0.9627, 0.5795], ["O", 0.5696, 0.6811, 0.1669], ["O", 0.5059, 0.8723, 0.9996], ["O", 0.1683, 0.4494, 0.8399], ["O", 0.1849, 0.9596, 0.7223], ["Zr", 0.0136, 0.3518, 0.9261], ["Ta", 0.5276, 0.2452, 0.0453], ["Zr", 0.2694, 0.0691, 0.8356], ["Ta", 0.9869, 0.9689, 0.5332], ["O", 0.4995, 0.1041, 0.1754], ["Ta", 0.9698, 0.6438, 0.5482], ["O", 0.3818, 0.5004, 0.7918], ["O", 0.2865, 0.7861, 0.6015], ["O", 0.7249, 0.4242, 0.4104], ["O", 0.2677, 0.6921, 0.8412], ["Ta", 0.0452, 0.7154, 0.2336], ["O", 0.3922, 0.6436, 0.0135], ["Zr", 0.1565, 0.7778, 0.7308], ["O", 0.6021, 0.1318, 0.579]]}, "structure_after_r2scan": {"lattice_angstrom": [[11.087, 0.19, 0.182], [0.19, 11.28, 0.003], [0.182, 0.003, 11.263]], "sites_fractional": [["O", 0.6708, 0.8416, 0.7074], ["Zr", 0.2973, 0.4902, 0.97], ["O", 0.3122, 0.043, 0.2404], ["O", 0.1023, 0.384, 0.615], ["Ta", 0.5318, 0.3884, 0.8046], ["O", 0.3803, 0.7921, 0.3678], ["O", 0.4854, 0.3056, 0.4264], ["Zr", 0.3995, 0.6619, 0.2151], ["O", 0.0606, 0.5454, 0.2427], ["O", 0.0498, 0.3384, 0.3334], ["Ta", 0.4177, 0.7439, 0.8708], ["O", 0.335, 0.56, 0.5726], ["O", 0.8631, 0.0457, 0.1823], ["O", 0.1857, 0.9507, 0.4409], ["O", 0.469, 0.5682, 0.3699], ["Ta", 0.4581, 0.2246, 0.5938], ["Ta", 0.5673, 0.4638, 0.4623], ["Ta", 0.1654, 0.4136, 0.2237], ["O", 0.7617, 0.6115, 0.0287], ["Ta", 0.6537, 0.7636, 0.0422], ["O", 0.9319, 0.9569, 0.3896], ["O", 0.4832, 0.1164, 0.9698], ["O", 0.3044, 0.5045, 0.1762], ["Ta", 0.4128, 0.1968, 0.3037], ["O", 0.3559, 0.0966, 0.688], ["O", 0.7095, 0.1775, 0.0575], ["O", 0.9085, 0.3311, 0.7862], ["O", 0.1524, 0.3844, 0.0626], ["O", 0.8069, 0.6879, 0.5835], ["O", 0.0942, 0.8862, 0.2179], ["O", 0.6396, 0.3566, 0.9387], ["O", 0.8084, 0.8207, 0.9821], ["Ta", 0.7958, 0.9186, 0.2657], ["O", 0.871, 0.7703, 0.2413], ["O", 0.8185, 0.643, 0.803], ["O", 0.9383, 0.5082, 0.4762], ["O", 0.3611, 0.8451, 0.1515], ["O", 0.4249, 0.3594, 0.9696], ["O", 0.965, 0.5229, 0.9193], ["O", 0.0199, 0.8178, 0.6079], ["Ta", 0.4089, 0.9966, 0.0794], ["Ta", 0.6745, 0.678, 0.7092], ["Ta", 0.2404, 0.4746, 0.6815], ["O", 0.5074, 0.2341, 0.7636], ["O", 0.6951, 0.9323, 0.4022], ["O", 0.5036, 0.3112, 0.1984], ["O", 0.2742, 0.2825, 0.2789], ["O", 0.8428, 0.0012, 0.6081], ["Ta", 0.2441, 0.89, 0.2883], ["Zr", 0.7841, 0.479, 0.91], ["O", 0.1088, 0.2005, 0.7985], ["O", 0.0223, 0.7926, 0.8477], ["O", 0.1036, 0.6082, 0.6564], ["O", 0.0562, 0.1255, 0.5687], ["O", 0.4871, 0.8915, 0.5541], ["O", 0.3161, 0.8756, 0.8298], ["O", 0.0122, 0.1882, 0.0335], ["Zr", 0.6647, 0.9625, 0.5735], ["Ta", 0.0096, 0.2623, 0.6605], ["O", 0.2171, 0.7108, 0.2584], ["O", 0.5492, 0.3816, 0.6151], ["O", 0.8396, 0.2802, 0.2645], ["Ta", 0.8918, 0.3677, 0.4028], ["O", 0.6593, 0.4995, 0.7689], ["O", 0.3857, 0.1187, 0.4608], ["O", 0.4809, 0.7049, 0.7151], ["O", 0.0216, 0.7134, 0.4071], ["Ta", 0.8631, 0.2034, 0.1185], ["O", 0.5984, 0.6067, 0.554], ["O", 0.3173, 0.3289, 0.6313], ["O", 0.2704, 0.0379, 0.9978], ["O", 0.8627, 0.3566, 0.0263], ["O", 0.5971, 0.6991, 0.8891], ["O", 0.0315, 0.6951, 0.0666], ["Zr", 0.4307, 0.7074, 0.5229], ["O", 0.6692, 0.8922, 0.1595], ["Ta", 0.9232, 0.6986, 0.9387], ["O", 0.8818, 0.2797, 0.5393], ["Zr", 0.3201, 0.9682, 0.5635], ["O", 0.5706, 0.6799, 0.162], ["O", 0.5023, 0.869, 0.9836], ["O", 0.1793, 0.4298, 0.8444], ["O", 0.163, 0.9664, 0.6989], ["Zr", 0.0292, 0.3371, 0.9292], ["Ta", 0.5508, 0.242, 0.0502], ["Zr", 0.2379, 0.0639, 0.8217], ["Ta", 0.9926, 0.9722, 0.5356], ["O", 0.5076, 0.101, 0.182], ["Ta", 0.9706, 0.6557, 0.5511], ["O", 0.3908, 0.4835, 0.7923], ["O", 0.2814, 0.7919, 0.5915], ["O", 0.719, 0.4347, 0.3996], ["O", 0.2635, 0.6557, 0.8324], ["Ta", 0.0425, 0.719, 0.2319], ["O", 0.3879, 0.6411, 0.0126], ["Zr", 0.1642, 0.7781, 0.7346], ["O", 0.5994, 0.1257, 0.5764]]}, "run_times": ["r²SCAN and HSE06 on the channel's crystal in our DFT code (4 atoms): 11 s on 16 vCPUs (Intel Xeon).", "melt, quench and vibrations of the glass with PET-MAD, 6 runs (97 atoms): 1,960 to 2,048 s each on 4 vCPUs (AMD EPYC).", "r²SCAN relaxation of the glass in our DFT code, 6 runs (97 atoms): 258 to 1,275 s each on 16 vCPUs (AMD EPYC, Intel Xeon).", "levels of the glass in our DFT code, once with HSE06 and twice with dielectric-dependent PBE0, 6 runs (97 atoms): 197 to 772 s each on 16 vCPUs (AMD EPYC, Intel Xeon).", "melt and quench of the insulator on the channel with PET-MAD, 10 runs (281 atoms): 1,054 to 2,757 s each on 16 vCPUs (AMD EPYC, Intel Xeon).", "r²SCAN relaxation of the stack in our DFT code, 10 runs (371 atoms): 693 to 1,557 s each on 16 vCPUs (Intel Xeon)."]}